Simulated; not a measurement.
{"formula": "RaCrF6", "space_group": "C2/m", "property": "electric field gradients and quadrupole couplings", "method": {"name": "r²SCAN+U (U = 1 eV on Cr)", "program": "dft", "known_error": "In our tests on 74 crystals, none a known magnet or with a U, 83 quadrupole couplings lay typically 10% from the measured ones, but small ones can be far off, and in four salts with nearly degenerate d orbitals Fe's Mössbauer splittings were mostly 1.6 to 3 times too large."}, "notes": ["The gradients are for atoms at rest. Vzz is the tensor's principal value of largest size. A coupling is the size of eQVzz/h, for the isotope's tabulated quadrupole moment Q (Stone, IAEA, INDC(NDS)-0833, 2021). A site's number counts its element's sites in the structure's order.", "We haven't compared a gradient at Ra with measurement, so the known error doesn't cover it.", "The gradients are those of the magnetic state, whose order, uneven filling of the orbitals or slight distortion can give a site a gradient or an asymmetry that the structure's symmetry forbids. Where it makes a site's atoms differ, the largest is given. An NQR line leaves out the hyperfine field of that order, which would split it.", "The values leave out spin–orbit coupling.", "The remaining notes are on the crystal's structure and ground state.", "Nearly all the compounds of Ra from which the hull is built are copies of like elements' compounds, so a missing competing phase is likelier than usual.", "In our tests on five chlorides and bromides, the gap in r²SCAN with a U was up to 1.5 eV too narrow. We have tested no fluoride, whose gap may be several eV too narrow.", "r²SCAN+U can choose the wrong magnetic order, or give one to a crystal that really has none.", "With a U, an order of the d orbitals can distort a crystal far more than it really does."], "caution": "The crystal's structure or ground state is in some doubt; see the notes after the results.", "structure": {"cell": {"a": 6.558, "b": 7.557, "c": 4.868, "beta": 102.45}, "sites": [["Ra", "2a", 0, 0, 0], ["Cr", "2d", 0, 0.5, 0.5], ["F", "4i", 0.2341, 0, 0.5771], ["F", "8j", 0.0913, 0.3325, 0.7642]], "relaxed_in": "r²SCAN+U (U = 1 eV on Cr)", "starting_structure": "a guess, made by putting other elements into another crystal's structure, with its cell estimated from like compounds, by learned potentials and a fit to DFT's volumes"}, "values": {"sites": {"Ra": {"Vzz_1e21_V_per_m2": -8.24, "asymmetry": 0.45}, "Cr": {"Vzz_1e21_V_per_m2": -11.3, "asymmetry": 0.19, "Vzz_axis": "at 77° to its shortest bond (to F)", "isotope": "53Cr", "quadrupole_coupling_size_MHz": 41.0, "highest_NQR_line_MHz": 20.6}, "F1": {"Vzz_1e21_V_per_m2": 10.5, "asymmetry": 0.31}, "F2": {"Vzz_1e21_V_per_m2": 9.26, "asymmetry": 0.52}}}, "ground_state": {"method": "r²SCAN+U", "program": "dft", "energy_above_hull_meV_per_atom": 0, "magnetic_order": "ferromagnetic", "kind_of_order_is_decided_in_this_method": false}, "notes_on_the_results": {"notes": ["By Löwdin's projections, Cr's d orbitals hold 3.94 electrons, and dxy + dx²−y² − (dxz + dyz)/2 − dz² is −0.54, with z along the axis of Vzz. These counts move charge from anions to cations, so they compare only between sites with like neighbours, and to about 0.03 electron. A positive imbalance makes Vzz more positive, but uneven p orbitals, which aren't counted, often outweigh it.", "The remaining notes are on the crystal's structure and ground state.", "The crystal's relaxation began in space group R-3m with 8 atoms in the primitive cell, and didn't keep that symmetry.", "The magnetic order is undecided, since the lowest states are too close to rank with confidence.", "The gap depends on the order: in r²SCAN+U and on the same k-points, another state, with opposed spins and no net moment, has a gap that is 0.09 eV wider.", "The electrons with a U may settle in several states, and this is the lowest that a search found in this cell."]}, "run_times": {"this_property": ["r²SCAN+U single point with electric field gradients (8 atoms, 384 k-points, spin-polarised): 23 s on 16 vCPUs (Intel Xeon).", "r²SCAN+U single point (8 atoms, 384 k-points, spin-polarised): 17 s on 16 vCPUs (AMD EPYC).", "Together these used 11 vCPU-minutes."]}}